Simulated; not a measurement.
{"formula": "Ca3MgSi2O8", "space_group": "P2_1/c", "property": "infrared spectrum", "method": {"name": "r²SCAN, from the harmonic vibrations at Γ and the Born charges", "program": "dft", "known_error": "In our tests of r²SCAN on 200 measured infrared and Raman lines of 41 crystals, half of the frequencies were within 1.6% and nine in ten within 7%, soft ones worst, but no intensity was compared with a measurement."}, "notes": ["By symmetry, the optical modes are 42Ag + 42Bg, seen in Raman spectra alone; and 41Au + 40Bu, seen in infrared spectra alone.", "Only a few kinds of bond are examined in naming a mode's motion, so it may also stretch others.", "The lines are at their harmonic, transverse frequencies. Stability away from Γ wasn't calculated. Intensities are areas, averaged over directions and for a mole of the formula as it's written. A relative one has the largest as 100, and is null where symmetry forbids the line. Brackets give the direction of the field that is absorbed. Only the main shares of the kinetic energy are given.", "The remaining notes are on the crystal's structure and ground state.", "The gap in r²SCAN is typically 20 to 30% too narrow, by our tests."], "caution": "Some of these results are doubtful; see the notes after them.", "structure": {"cell": {"a": 9.345, "b": 5.294, "c": 13.258, "beta": 92.33}, "sites": [["Ca", "4e", 0.0738, 0.2286, 0.4204], ["Ca", "4e", 0.2195, 0.6766, 0.2577], ["Ca", "4e", 0.424, 0.2391, 0.0979], ["Mg", "4e", 0.2539, 0.7416, 0.5048], ["Si", "4e", 0.0938, 0.2263, 0.1418], ["Si", "4e", 0.3973, 0.2281, 0.3679], ["O", "4e", 0.0588, 0.7025, 0.4235], ["O", "4e", 0.067, 0.1902, 0.7559], ["O", "4e", 0.1747, 0.0415, 0.5842], ["O", "4e", 0.1866, 0.5286, 0.6278], ["O", "4e", 0.3022, 0.086, 0.938], ["O", "4e", 0.3232, 0.5519, 0.8747], ["O", "4e", 0.402, 0.1373, 0.7592], ["O", "4e", 0.447, 0.7121, 0.0725]], "relaxed_in": "r²SCAN", "starting_structure": "a measured one from the Crystallography Open Database"}, "values": {"infrared_active_lines": 81, "strongest_line_cm-1": 927, "its_intensity_km_per_mol": 787, "total_intensity_km_per_mol": 9301, "highest_polar_longitudinal_frequency_cm-1": 1075, "lines": [{"frequency_cm-1": 40, "symmetry": "Ag", "relative_intensity": null, "raman_active": true, "kinetic_energy": "O 66%, Ca 29%", "motion": "turns SiO₄ groups"}, {"frequency_cm-1": 71, "symmetry": "Bg", "relative_intensity": null, "raman_active": true, "kinetic_energy": "O 78%, Ca 18%", "motion": "turns SiO₄ groups"}, {"frequency_cm-1": 72, "symmetry": "Au (∥ b)", "relative_intensity": 0, "raman_active": false, "kinetic_energy": "Ca 46%, O 35%"}, {"frequency_cm-1": 81, "symmetry": "Ag", "relative_intensity": null, "raman_active": true, "kinetic_energy": "O 59%, Ca 36%"}, {"frequency_cm-1": 83, "symmetry": "Bg", "relative_intensity": null, "raman_active": true, "kinetic_energy": "O 67%, Ca 21%"}, {"frequency_cm-1": 86, "symmetry": "Bu (⊥ b)", "relative_intensity": 4, "raman_active": false, "kinetic_energy": "Ca 55%, O 27%"}, {"frequency_cm-1": 88, "symmetry": "Ag", "relative_intensity": null, "raman_active": true, "kinetic_energy": "O 51%, Ca 38%"}, {"frequency_cm-1": 88, "symmetry": "Au (∥ b)", "relative_intensity": 3, "raman_active": false, "kinetic_energy": "Ca 52%, O 46%"}, {"frequency_cm-1": 106, "symmetry": "Bu (⊥ b)", "relative_intensity": 34, "raman_active": false, "kinetic_energy": "Ca 48%, O 47%"}, {"frequency_cm-1": 106, "symmetry": "Au (∥ b)", "relative_intensity": 5, "raman_active": false, "kinetic_energy": "O 60%, Ca 36%"}, {"frequency_cm-1": 107, "symmetry": "Bg", "relative_intensity": null, "raman_active": true, "kinetic_energy": "Ca 72%, O 19%"}, {"frequency_cm-1": 113, "symmetry": "Ag", "relative_intensity": null, "raman_active": true, "kinetic_energy": "Ca 77%, O 15%"}, {"frequency_cm-1": 114, "symmetry": "Bg", "relative_intensity": null, "raman_active": true, "kinetic_energy": "Ca 51%, O 41%"}, {"frequency_cm-1": 115, "symmetry": "Bu (⊥ b)", "relative_intensity": 13, "raman_active": false, "kinetic_energy": "Ca 59%, O 33%"}, {"frequency_cm-1": 116, "symmetry": "Au (∥ b)", "relative_intensity": 3, "raman_active": false, "kinetic_energy": "Ca 76%, O 20%"}, {"frequency_cm-1": 117, "symmetry": "Ag", "relative_intensity": null, "raman_active": true, "kinetic_energy": "O 56%, Ca 36%"}, {"frequency_cm-1": 118, "symmetry": "Bu (⊥ b)", "relative_intensity": 1, "raman_active": false, "kinetic_energy": "Ca 48%, O 46%"}, {"frequency_cm-1": 118, "symmetry": "Ag", "relative_intensity": null, "raman_active": true, "kinetic_energy": "O 47%, Ca 46%"}, {"frequency_cm-1": 129, "symmetry": "Bg", "relative_intensity": null, "raman_active": true, "kinetic_energy": "Ca 75%, O 23%"}, {"frequency_cm-1": 134, "symmetry": "Bu (⊥ b)", "relative_intensity": 4, "raman_active": false, "kinetic_energy": "O 56%, Ca 29%"}, {"frequency_cm-1": 138, "symmetry": "Ag", "relative_intensity": null, "raman_active": true, "kinetic_energy": "Ca 65%, O 27%"}, {"frequency_cm-1": 141, "symmetry": "Au (∥ b)", "relative_intensity": 2, "raman_active": false, "kinetic_energy": "Ca 60%, O 33%"}, {"frequency_cm-1": 143, "symmetry": "Bg", "relative_intensity": null, "raman_active": true, "kinetic_energy": "O 52%, Ca 33%"}, {"frequency_cm-1": 144, "symmetry": "Au (∥ b)", "relative_intensity": 45, "raman_active": false, "kinetic_energy": "Ca 56%, O 38%"}, {"frequency_cm-1": 147, "symmetry": "Bu (⊥ b)", "relative_intensity": 2, "raman_active": false, "kinetic_energy": "Ca 67%, O 26%"}, {"frequency_cm-1": 150, "symmetry": "Ag", "relative_intensity": null, "raman_active": true, "kinetic_energy": "Ca 64%, O 30%"}, {"frequency_cm-1": 152, "symmetry": "Bg", "relative_intensity": null, "raman_active": true, "kinetic_energy": "Ca 53%, O 38%"}, {"frequency_cm-1": 154, "symmetry": "Ag", "relative_intensity": null, "raman_active": true, "kinetic_energy": "Ca 68%, O 23%"}, {"frequency_cm-1": 160, "symmetry": "Au (∥ b)", "relative_intensity": 8, "raman_active": false, "kinetic_energy": "Ca 51%, O 40%"}, {"frequency_cm-1": 160, "symmetry": "Bu (⊥ b)", "relative_intensity": 7, "raman_active": false, "kinetic_energy": "O 55%, Ca 38%"}, {"frequency_cm-1": 161, "symmetry": "Bg", "relative_intensity": null, "raman_active": true, "kinetic_energy": "Ca 59%, O 36%"}, {"frequency_cm-1": 162, "symmetry": "Ag", "relative_intensity": null, "raman_active": true, "kinetic_energy": "O 46%, Ca 45%"}, {"frequency_cm-1": 164, "symmetry": "Au (∥ b)", "relative_intensity": 8, "raman_active": false, "kinetic_energy": "O 59%, Ca 38%"}, {"frequency_cm-1": 168, "symmetry": "Bu (⊥ b)", "relative_intensity": 55, "raman_active": false, "kinetic_energy": "Ca 49%, O 47%"}, {"frequency_cm-1": 173, "symmetry": "Bg", "relative_intensity": null, "raman_active": true, "kinetic_energy": "Ca 51%, O 40%"}, {"frequency_cm-1": 175, "symmetry": "Ag", "relative_intensity": null, "raman_active": true, "kinetic_energy": "Ca 45%, O 42%"}, {"frequency_cm-1": 182, "symmetry": "Au (∥ b)", "relative_intensity": 0, "raman_active": false, "kinetic_energy": "O 47%, Ca 34%"}, {"frequency_cm-1": 186, "symmetry": "Bg", "relative_intensity": null, "raman_active": true, "kinetic_energy": "O 61%, Ca 31%"}, {"frequency_cm-1": 188, "symmetry": "Ag", "relative_intensity": null, "raman_active": true, "kinetic_energy": "O 68%"}, {"frequency_cm-1": 192, "symmetry": "Au (∥ b)", "relative_intensity": 3, "raman_active": false, "kinetic_energy": "O 44%, Ca 40%"}, {"frequency_cm-1": 192, "symmetry": "Bu (⊥ b)", "relative_intensity": 1, "raman_active": false, "kinetic_energy": "Ca 53%, O 45%"}, {"frequency_cm-1": 194, "symmetry": "Bg", "relative_intensity": null, "raman_active": true, "kinetic_energy": "Ca 50%, O 39%"}, {"frequency_cm-1": 199, "symmetry": "Bu (⊥ b)", "relative_intensity": 4, "raman_active": false, "kinetic_energy": "O 56%, Ca 33%"}, {"frequency_cm-1": 199, "symmetry": "Au (∥ b)", "relative_intensity": 2, "raman_active": false, "kinetic_energy": "O 68%, Ca 26%"}, {"frequency_cm-1": 209, "symmetry": "Bg", "relative_intensity": null, "raman_active": true, "kinetic_energy": "O 58%, Ca 27%"}, {"frequency_cm-1": 211, "symmetry": "Au (∥ b)", "relative_intensity": 2, "raman_active": false, "kinetic_energy": "O 56%, Si 16%, Ca 16%"}, {"frequency_cm-1": 212, "symmetry": "Bg", "relative_intensity": null, "raman_active": true, "kinetic_energy": "O 54%, Ca 34%"}, {"frequency_cm-1": 213, "symmetry": "Ag", "relative_intensity": null, "raman_active": true, "kinetic_energy": "Ca 55%, O 38%"}, {"frequency_cm-1": 217, "symmetry": "Bu (⊥ b)", "relative_intensity": 4, "raman_active": false, "kinetic_energy": "O 52%, Ca 39%"}, {"frequency_cm-1": 219, "symmetry": "Au (∥ b)", "relative_intensity": 3, "raman_active": false, "kinetic_energy": "O 76%"}, {"frequency_cm-1": 219, "symmetry": "Bg", "relative_intensity": null, "raman_active": true, "kinetic_energy": "Ca 49%, O 37%"}, {"frequency_cm-1": 226, "symmetry": "Bu (⊥ b)", "relative_intensity": 5, "raman_active": false, "kinetic_energy": "O 60%, Ca 34%"}, {"frequency_cm-1": 226, "symmetry": "Ag", "relative_intensity": null, "raman_active": true, "kinetic_energy": "O 65%, Si 19%", "motion": "shifts SiO₄ groups"}, {"frequency_cm-1": 232, "symmetry": "Au (∥ b)", "relative_intensity": 0, "raman_active": false, "kinetic_energy": "O 72%, Ca 24%", "motion": "turns SiO₄ groups"}, {"frequency_cm-1": 233, "symmetry": "Ag", "relative_intensity": null, "raman_active": true, "kinetic_energy": "O 61%, Si 19%, Ca 18%"}, {"frequency_cm-1": 239, "symmetry": "Bu (⊥ b)", "relative_intensity": 0, "raman_active": false, "kinetic_energy": "O 61%, Ca 22%, Si 16%"}, {"frequency_cm-1": 246, "symmetry": "Bu (⊥ b)", "relative_intensity": 23, "raman_active": false, "kinetic_energy": "Ca 58%, O 37%"}, {"frequency_cm-1": 250, "symmetry": "Bg", "relative_intensity": null, "raman_active": true, "kinetic_energy": "Ca 56%, O 35%"}, {"frequency_cm-1": 251, "symmetry": "Ag", "relative_intensity": null, "raman_active": true, "kinetic_energy": "O 64%, Ca 19%"}, {"frequency_cm-1": 255, "symmetry": "Bg", "relative_intensity": null, "raman_active": true, "kinetic_energy": "O 52%, Ca 34%"}, {"frequency_cm-1": 258, "symmetry": "Au (∥ b)", "relative_intensity": 15, "raman_active": false, "kinetic_energy": "Ca 53%, O 30%"}, {"frequency_cm-1": 261, "symmetry": "Bg", "relative_intensity": null, "raman_active": true, "kinetic_energy": "Ca 54%, O 36%"}, {"frequency_cm-1": 263, "symmetry": "Ag", "relative_intensity": null, "raman_active": true, "kinetic_energy": "O 48%, Ca 41%"}, {"frequency_cm-1": 264, "symmetry": "Bu (⊥ b)", "relative_intensity": 39, "raman_active": false, "kinetic_energy": "Ca 49%, O 39%"}, {"frequency_cm-1": 267, "symmetry": "Au (∥ b)", "relative_intensity": 4, "raman_active": false, "kinetic_energy": "O 68%, Si 16%, Ca 15%"}, {"frequency_cm-1": 271, "symmetry": "Ag", "relative_intensity": null, "raman_active": true, "kinetic_energy": "O 53%, Ca 39%"}, {"frequency_cm-1": 278, "symmetry": "Au (∥ b)", "relative_intensity": 2, "raman_active": false, "kinetic_energy": "Ca 50%, O 40%"}, {"frequency_cm-1": 278, "symmetry": "Bu (⊥ b)", "relative_intensity": 6, "raman_active": false, "kinetic_energy": "O 63%, Ca 24%", "motion": "turns SiO₄ groups"}, {"frequency_cm-1": 282, "symmetry": "Ag", "relative_intensity": null, "raman_active": true, "kinetic_energy": "O 48%, Ca 42%"}, {"frequency_cm-1": 282, "symmetry": "Au (∥ b)", "relative_intensity": 0, "raman_active": false, "kinetic_energy": "O 61%, Ca 21%, Si 16%"}, {"frequency_cm-1": 285, "symmetry": "Bg", "relative_intensity": null, "raman_active": true, "kinetic_energy": "O 59%, Ca 24%"}, {"frequency_cm-1": 289, "symmetry": "Bu (⊥ b)", "relative_intensity": 1, "raman_active": false, "kinetic_energy": "O 72%, Ca 15%"}, {"frequency_cm-1": 290, "symmetry": "Au (∥ b)", "relative_intensity": 3, "raman_active": false, "kinetic_energy": "O 54%, Ca 44%"}, {"frequency_cm-1": 291, "symmetry": "Bu (⊥ b)", "relative_intensity": 10, "raman_active": false, "kinetic_energy": "O 54%, Ca 28%"}, {"frequency_cm-1": 303, "symmetry": "Ag", "relative_intensity": null, "raman_active": true, "kinetic_energy": "Mg 37%, O 34%, Si 18%"}, {"frequency_cm-1": 303, "symmetry": "Bu (⊥ b)", "relative_intensity": 1, "raman_active": false, "kinetic_energy": "O 63%, Ca 21%"}, {"frequency_cm-1": 304, "symmetry": "Bg", "relative_intensity": null, "raman_active": true, "kinetic_energy": "O 75%"}, {"frequency_cm-1": 307, "symmetry": "Bg", "relative_intensity": null, "raman_active": true, "kinetic_energy": "Mg 44%, O 33%, Si 17%"}, {"frequency_cm-1": 311, "symmetry": "Au (∥ b)", "relative_intensity": 0, "raman_active": false, "kinetic_energy": "Ca 55%, O 33%"}, {"frequency_cm-1": 315, "symmetry": "Bg", "relative_intensity": null, "raman_active": true, "kinetic_energy": "O 46%, Ca 20%, Si 18%"}, {"frequency_cm-1": 327, "symmetry": "Ag", "relative_intensity": null, "raman_active": true, "kinetic_energy": "Mg 45%, O 38%"}, {"frequency_cm-1": 329, "symmetry": "Ag", "relative_intensity": null, "raman_active": true, "kinetic_energy": "O 55%, Ca 22%, Si 20%", "motion": "shifts SiO₄ groups"}, {"frequency_cm-1": 330, "symmetry": "Bg", "relative_intensity": null, "raman_active": true, "kinetic_energy": "O 43%, Mg 23%, Ca 19%"}, {"frequency_cm-1": 336, "symmetry": "Bu (⊥ b)", "relative_intensity": 43, "raman_active": false, "kinetic_energy": "Mg 56%, O 25%, Ca 18%", "motion": "stretches Mg–O"}, {"frequency_cm-1": 342, "symmetry": "Au (∥ b)", "relative_intensity": 43, "raman_active": false, "kinetic_energy": "Mg 65%, O 20%", "motion": "stretches Mg–O"}, {"frequency_cm-1": 346, "symmetry": "Bg", "relative_intensity": null, "raman_active": true, "kinetic_energy": "Mg 52%, O 29%"}, {"frequency_cm-1": 350, "symmetry": "Ag", "relative_intensity": null, "raman_active": true, "kinetic_energy": "O 45%, Mg 40%"}, {"frequency_cm-1": 366, "symmetry": "Au (∥ b)", "relative_intensity": 5, "raman_active": false, "kinetic_energy": "O 80%, Mg 16%", "motion": "bends SiO₄ groups"}, {"frequency_cm-1": 367, "symmetry": "Bu (⊥ b)", "relative_intensity": 42, "raman_active": false, "kinetic_energy": "O 53%, Mg 45%"}, {"frequency_cm-1": 373, "symmetry": "Au (∥ b)", "relative_intensity": 0, "raman_active": false, "kinetic_energy": "O 85%", "motion": "bends SiO₄ groups"}, {"frequency_cm-1": 374, "symmetry": "Bg", "relative_intensity": null, "raman_active": true, "kinetic_energy": "Mg 62%, O 34%", "motion": "stretches Mg–O"}, {"frequency_cm-1": 376, "symmetry": "Ag", "relative_intensity": null, "raman_active": true, "kinetic_energy": "O 50%, Mg 45%"}, {"frequency_cm-1": 386, "symmetry": "Au (∥ b)", "relative_intensity": 12, "raman_active": false, "kinetic_energy": "Mg 54%, O 39%"}, {"frequency_cm-1": 386, "symmetry": "Bu (⊥ b)", "relative_intensity": 14, "raman_active": false, "kinetic_energy": "O 52%, Mg 42%"}, {"frequency_cm-1": 387, "symmetry": "Ag", "relative_intensity": null, "raman_active": true, "kinetic_energy": "O 82%", "motion": "bends SiO₄ groups"}, {"frequency_cm-1": 396, "symmetry": "Bu (⊥ b)", "relative_intensity": 18, "raman_active": false, "kinetic_energy": "O 78%, Mg 15%", "motion": "bends SiO₄ groups"}, {"frequency_cm-1": 396, "symmetry": "Au (∥ b)", "relative_intensity": 2, "raman_active": false, "kinetic_energy": "O 84%", "motion": "bends SiO₄ groups"}, {"frequency_cm-1": 399, "symmetry": "Bg", "relative_intensity": null, "raman_active": true, "kinetic_energy": "O 87%", "motion": "bends SiO₄ groups"}, {"frequency_cm-1": 401, "symmetry": "Ag", "relative_intensity": null, "raman_active": true, "kinetic_energy": "O 69%", "motion": "bends SiO₄ groups"}, {"frequency_cm-1": 406, "symmetry": "Bu (⊥ b)", "relative_intensity": 15, "raman_active": false, "kinetic_energy": "O 67%, Mg 24%", "motion": "bends SiO₄ groups"}, {"frequency_cm-1": 406, "symmetry": "Au (∥ b)", "relative_intensity": 9, "raman_active": false, "kinetic_energy": "O 73%, Mg 19%", "motion": "bends SiO₄ groups"}, {"frequency_cm-1": 409, "symmetry": "Bu (⊥ b)", "relative_intensity": 17, "raman_active": false, "kinetic_energy": "O 75%", "motion": "bends SiO₄ groups"}, {"frequency_cm-1": 419, "symmetry": "Ag", "relative_intensity": null, "raman_active": true, "kinetic_energy": "O 88%", "motion": "bends SiO₄ groups"}, {"frequency_cm-1": 419, "symmetry": "Bg", "relative_intensity": null, "raman_active": true, "kinetic_energy": "O 89%", "motion": "bends SiO₄ groups"}, {"frequency_cm-1": 420, "symmetry": "Ag", "relative_intensity": null, "raman_active": true, "kinetic_energy": "O 77%, Mg 17%", "motion": "bends SiO₄ groups"}, {"frequency_cm-1": 422, "symmetry": "Bg", "relative_intensity": null, "raman_active": true, "kinetic_energy": "O 85%", "motion": "bends SiO₄ groups"}, {"frequency_cm-1": 428, "symmetry": "Bu (⊥ b)", "relative_intensity": 3, "raman_active": false, "kinetic_energy": "O 80%", "motion": "bends SiO₄ groups"}, {"frequency_cm-1": 434, "symmetry": "Au (∥ b)", "relative_intensity": 4, "raman_active": false, "kinetic_energy": "Mg 42%, O 41%"}, {"frequency_cm-1": 449, "symmetry": "Bg", "relative_intensity": null, "raman_active": true, "kinetic_energy": "O 77%", "motion": "bends SiO₄ groups"}, {"frequency_cm-1": 487, "symmetry": "Au (∥ b)", "relative_intensity": 0, "raman_active": false, "kinetic_energy": "O 68%, Si 31%", "motion": "bends SiO₄ groups"}, {"frequency_cm-1": 504, "symmetry": "Bg", "relative_intensity": null, "raman_active": true, "kinetic_energy": "O 66%, Si 31%", "motion": "bends SiO₄ groups"}, {"frequency_cm-1": 505, "symmetry": "Bu (⊥ b)", "relative_intensity": 19, "raman_active": false, "kinetic_energy": "O 61%, Si 34%", "motion": "bends SiO₄ groups"}, {"frequency_cm-1": 507, "symmetry": "Au (∥ b)", "relative_intensity": 7, "raman_active": false, "kinetic_energy": "O 61%, Si 36%", "motion": "bends SiO₄ groups"}, {"frequency_cm-1": 508, "symmetry": "Ag", "relative_intensity": null, "raman_active": true, "kinetic_energy": "O 67%, Si 29%", "motion": "bends SiO₄ groups"}, {"frequency_cm-1": 510, "symmetry": "Bu (⊥ b)", "relative_intensity": 11, "raman_active": false, "kinetic_energy": "O 62%, Si 32%", "motion": "bends SiO₄ groups"}, {"frequency_cm-1": 520, "symmetry": "Au (∥ b)", "relative_intensity": 6, "raman_active": false, "kinetic_energy": "O 66%, Si 30%", "motion": "bends SiO₄ groups"}, {"frequency_cm-1": 521, "symmetry": "Bg", "relative_intensity": null, "raman_active": true, "kinetic_energy": "O 64%, Si 29%", "motion": "bends SiO₄ groups"}, {"frequency_cm-1": 521, "symmetry": "Ag", "relative_intensity": null, "raman_active": true, "kinetic_energy": "O 70%, Si 26%", "motion": "bends SiO₄ groups"}, {"frequency_cm-1": 524, "symmetry": "Bu (⊥ b)", "relative_intensity": 20, "raman_active": false, "kinetic_energy": "O 64%, Si 31%", "motion": "bends SiO₄ groups"}, {"frequency_cm-1": 527, "symmetry": "Bu (⊥ b)", "relative_intensity": 3, "raman_active": false, "kinetic_energy": "O 67%, Si 29%", "motion": "bends SiO₄ groups"}, {"frequency_cm-1": 527, "symmetry": "Ag", "relative_intensity": null, "raman_active": true, "kinetic_energy": "O 63%, Si 25%", "motion": "bends SiO₄ groups"}, {"frequency_cm-1": 533, "symmetry": "Bg", "relative_intensity": null, "raman_active": true, "kinetic_energy": "O 73%, Si 23%", "motion": "bends SiO₄ groups"}, {"frequency_cm-1": 534, "symmetry": "Au (∥ b)", "relative_intensity": 6, "raman_active": false, "kinetic_energy": "O 60%, Si 33%", "motion": "bends SiO₄ groups"}, {"frequency_cm-1": 541, "symmetry": "Bg", "relative_intensity": null, "raman_active": true, "kinetic_energy": "O 82%", "motion": "bends SiO₄ groups"}, {"frequency_cm-1": 541, "symmetry": "Ag", "relative_intensity": null, "raman_active": true, "kinetic_energy": "O 69%, Si 23%", "motion": "bends SiO₄ groups"}, {"frequency_cm-1": 544, "symmetry": "Bu (⊥ b)", "relative_intensity": 1, "raman_active": false, "kinetic_energy": "O 71%, Si 26%", "motion": "bends SiO₄ groups"}, {"frequency_cm-1": 545, "symmetry": "Au (∥ b)", "relative_intensity": 0, "raman_active": false, "kinetic_energy": "O 76%, Si 19%", "motion": "bends SiO₄ groups"}, {"frequency_cm-1": 554, "symmetry": "Bu (⊥ b)", "relative_intensity": 2, "raman_active": false, "kinetic_energy": "O 71%, Si 24%", "motion": "bends SiO₄ groups"}, {"frequency_cm-1": 556, "symmetry": "Bg", "relative_intensity": null, "raman_active": true, "kinetic_energy": "O 71%, Si 18%", "motion": "bends SiO₄ groups"}, {"frequency_cm-1": 566, "symmetry": "Bg", "relative_intensity": null, "raman_active": true, "kinetic_energy": "O 68%, Si 20%", "motion": "bends SiO₄ groups"}, {"frequency_cm-1": 570, "symmetry": "Ag", "relative_intensity": null, "raman_active": true, "kinetic_energy": "O 66%, Si 20%", "motion": "bends SiO₄ groups"}, {"frequency_cm-1": 576, "symmetry": "Ag", "relative_intensity": null, "raman_active": true, "kinetic_energy": "O 71%, Si 19%", "motion": "bends SiO₄ groups"}, {"frequency_cm-1": 585, "symmetry": "Au (∥ b)", "relative_intensity": 2, "raman_active": false, "kinetic_energy": "O 77%", "motion": "bends SiO₄ groups"}, {"frequency_cm-1": 864, "symmetry": "Bu (⊥ b)", "relative_intensity": 17, "raman_active": false, "kinetic_energy": "O 85%", "motion": "stretches Si–O"}, {"frequency_cm-1": 865, "symmetry": "Ag", "relative_intensity": null, "raman_active": true, "kinetic_energy": "O 76%, Si 23%", "motion": "stretches Si–O"}, {"frequency_cm-1": 865, "symmetry": "Bg", "relative_intensity": null, "raman_active": true, "kinetic_energy": "O 69%, Si 31%", "motion": "stretches Si–O antisymmetrically"}, {"frequency_cm-1": 865, "symmetry": "Au (∥ b)", "relative_intensity": 18, "raman_active": false, "kinetic_energy": "O 84%, Si 15%", "motion": "stretches Si–O"}, {"frequency_cm-1": 869, "symmetry": "Ag", "relative_intensity": null, "raman_active": true, "kinetic_energy": "O 68%, Si 31%", "motion": "stretches Si–O antisymmetrically"}, {"frequency_cm-1": 875, "symmetry": "Bu (⊥ b)", "relative_intensity": 3, "raman_active": false, "kinetic_energy": "O 87%", "motion": "stretches Si–O"}, {"frequency_cm-1": 875, "symmetry": "Bg", "relative_intensity": null, "raman_active": true, "kinetic_energy": "O 73%, Si 26%", "motion": "stretches Si–O"}, {"frequency_cm-1": 877, "symmetry": "Au (∥ b)", "relative_intensity": 0, "raman_active": false, "kinetic_energy": "O 93%", "motion": "stretches Si–O"}, {"frequency_cm-1": 883, "symmetry": "Ag", "relative_intensity": null, "raman_active": true, "kinetic_energy": "O 96%", "motion": "stretches Si–O"}, {"frequency_cm-1": 885, "symmetry": "Bg", "relative_intensity": null, "raman_active": true, "kinetic_energy": "O 93%", "motion": "stretches Si–O"}, {"frequency_cm-1": 888, "symmetry": "Bu (⊥ b)", "relative_intensity": 75, "raman_active": false, "kinetic_energy": "O 64%, Si 36%", "motion": "stretches Si–O antisymmetrically"}, {"frequency_cm-1": 888, "symmetry": "Au (∥ b)", "relative_intensity": 48, "raman_active": false, "kinetic_energy": "O 63%, Si 37%", "motion": "stretches Si–O antisymmetrically"}, {"frequency_cm-1": 907, "symmetry": "Bu (⊥ b)", "relative_intensity": 20, "raman_active": false, "kinetic_energy": "O 75%, Si 25%", "motion": "stretches Si–O"}, {"frequency_cm-1": 909, "symmetry": "Bg", "relative_intensity": null, "raman_active": true, "kinetic_energy": "O 71%, Si 28%", "motion": "stretches Si–O antisymmetrically"}, {"frequency_cm-1": 910, "symmetry": "Au (∥ b)", "relative_intensity": 4, "raman_active": false, "kinetic_energy": "O 71%, Si 28%", "motion": "stretches Si–O antisymmetrically"}, {"frequency_cm-1": 914, "symmetry": "Ag", "relative_intensity": null, "raman_active": true, "kinetic_energy": "O 71%, Si 28%", "motion": "stretches Si–O antisymmetrically"}, {"frequency_cm-1": 922, "symmetry": "Bg", "relative_intensity": null, "raman_active": true, "kinetic_energy": "O 70%, Si 30%", "motion": "stretches Si–O antisymmetrically"}, {"frequency_cm-1": 924, "symmetry": "Ag", "relative_intensity": null, "raman_active": true, "kinetic_energy": "O 63%, Si 36%", "motion": "stretches Si–O antisymmetrically"}, {"frequency_cm-1": 927, "symmetry": "Bu (⊥ b)", "relative_intensity": 100, "raman_active": false, "kinetic_energy": "O 68%, Si 32%", "motion": "stretches Si–O antisymmetrically"}, {"frequency_cm-1": 939, "symmetry": "Au (∥ b)", "relative_intensity": 95, "raman_active": false, "kinetic_energy": "O 63%, Si 36%", "motion": "stretches Si–O antisymmetrically"}, {"frequency_cm-1": 942, "symmetry": "Ag", "relative_intensity": null, "raman_active": true, "kinetic_energy": "O 62%, Si 38%", "motion": "stretches Si–O antisymmetrically"}, {"frequency_cm-1": 955, "symmetry": "Bg", "relative_intensity": null, "raman_active": true, "kinetic_energy": "O 60%, Si 40%", "motion": "stretches Si–O antisymmetrically"}, {"frequency_cm-1": 969, "symmetry": "Au (∥ b)", "relative_intensity": 0, "raman_active": false, "kinetic_energy": "O 63%, Si 36%", "motion": "stretches Si–O antisymmetrically"}, {"frequency_cm-1": 975, "symmetry": "Bu (⊥ b)", "relative_intensity": 64, "raman_active": false, "kinetic_energy": "O 57%, Si 43%", "motion": "stretches Si–O antisymmetrically"}, {"frequency_cm-1": 989, "symmetry": "Ag", "relative_intensity": null, "raman_active": true, "kinetic_energy": "O 56%, Si 44%", "motion": "stretches Si–O antisymmetrically"}, {"frequency_cm-1": 992, "symmetry": "Bu (⊥ b)", "relative_intensity": 49, "raman_active": false, "kinetic_energy": "O 61%, Si 39%", "motion": "stretches Si–O antisymmetrically"}, {"frequency_cm-1": 997, "symmetry": "Au (∥ b)", "relative_intensity": 6, "raman_active": false, "kinetic_energy": "O 56%, Si 44%", "motion": "stretches Si–O antisymmetrically"}, {"frequency_cm-1": 1000, "symmetry": "Bg", "relative_intensity": null, "raman_active": true, "kinetic_energy": "O 57%, Si 43%", "motion": "stretches Si–O antisymmetrically"}, {"frequency_cm-1": 1010, "symmetry": "Ag", "relative_intensity": null, "raman_active": true, "kinetic_energy": "O 55%, Si 45%", "motion": "stretches Si–O antisymmetrically"}, {"frequency_cm-1": 1018, "symmetry": "Bu (⊥ b)", "relative_intensity": 43, "raman_active": false, "kinetic_energy": "O 60%, Si 39%", "motion": "stretches Si–O antisymmetrically"}, {"frequency_cm-1": 1024, "symmetry": "Au (∥ b)", "relative_intensity": 7, "raman_active": false, "kinetic_energy": "O 57%, Si 43%", "motion": "stretches Si–O antisymmetrically"}, {"frequency_cm-1": 1074, "symmetry": "Bg", "relative_intensity": null, "raman_active": true, "kinetic_energy": "O 58%, Si 41%", "motion": "stretches Si–O antisymmetrically"}]}, "ground_state": {"method": "r²SCAN", "program": "dft", "energy_above_hull_meV_per_atom": 17, "magnetic_order": "none"}, "notes_on_the_results": {"notes": ["The second strongest line, at 939 cm⁻¹, is 95% as strong as the strongest, so a small error could make them change places.", "The Born charges, as means over directions and each element's atoms, are 2.46 for Ca, 2.16 for Mg, 2.93 for Si and −1.92 for O. A line's dipole needn't follow from the mean Born charges, since their principal values run from −2.61 to −1.45 for O."]}, "run_times": {"this_property": ["r²SCAN DFPT Γ-point phonons, permittivity and Born charges with their ground state (56 atoms, 16 k-points, further k-points of its own for the field's response): 4.2 min on 16 vCPUs (Intel Xeon)."]}}